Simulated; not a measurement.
{"formula": "Cu2In2TeS3", "space_group": "C2", "property": "self-trapping of a carrier as a small polaron", "of": {"carrier": "electron"}, "method": {"name": "r²SCAN supercell at one k-point, searched from several distortions in PBEsol, with the carrier's self-interaction avoided by taking its energy from an orbital of the distorted, neutral cell and its forces from a run with a twentieth of it", "program": "VASP 6.6.1, with our DFT code for the permittivities", "known_error": "In 34 cases in oxides and halides, of which only three were free holes, it agreed with measurement on whether a carrier traps itself."}, "notes": ["A starting distortion around a single atom was calculated for In and Cu, and for no other element.", "Only a few of the crystal's bonds and sites were distorted, so a trap elsewhere isn't ruled out.", "The values leave out spin–orbit coupling.", "The remaining notes are on the crystal's structure and ground state.", "r²SCAN puts Cu's and Ag's filled d levels too high, so such a compound's gap is typically 0.6 to 1.1 eV too narrow, and can close."], "structure": {"cell": {"a": 12.778, "b": 5.715, "c": 5.678, "beta": 116.22}, "sites": [["Cu", "4c", 0.1382, 0, 0.415], ["In", "4c", 0.1297, 0.4597, 0.8648], ["Te", "2a", 0, 0.7695, 0], ["S", "2b", 0, 0.1974, 0.5], ["S", "4c", 0.2498, 0.7282, 0.7255]], "relaxed_in": "r²SCAN", "starting_structure": "a calculated one from the Open Quantum Materials Database"}, "values": {"trapping_energy_eV": 0.0}, "ground_state": {"method": "r²SCAN", "program": "our DFT code", "energy_above_hull_meV_per_atom": 29, "magnetic_order": "none"}, "notes_on_the_results": {"notes": ["The supercell has 48 atoms, and its images lie 10.7 Å apart. In that cell, at one mean-value k-point, away from Γ, VASP relaxed three starting distortions with PBEsol, in which none bound the electron, and then the likeliest of them with r²SCAN. In r²SCAN, at that k-point, the undistorted cell's lowest empty orbital is 40% on S, 27% on In, 18% on Cu and 14% on Te, counting only what lies within spheres about the atoms, which would miss much of it if it is s-like.", "No self-trapped electron was found. From the likeliest starting structure it spread too far to count as localised in both functionals, even when the forces that it exerts on the atoms were artificially increased. So the trapping energy is given as 0. A large polaron, wider than the cell, isn't ruled out."]}, "run_times": {"this_property": ["Our DFT code, r²SCAN single point (8 atoms, 48 k-points): 7 s on 4 vCPUs (Intel Xeon 6975P-C).", "Our DFT code, r²SCAN DFPT permittivity and Born charges with their ground state (8 atoms, 48 k-points): 5.6 min on 4 vCPUs (Intel Xeon 6975P-C).", "Our DFT code, r²SCAN DFPT Γ-point phonons with their ground state (8 atoms, 48 k-points): 58 min on 4 vCPUs (Intel Xeon 6975P-C).", "pydefect, finite-size charge corrections: 2 s on 4 vCPUs (Intel Xeon)."]}}